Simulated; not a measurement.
{"formula": "CsAgZn2Cl6", "space_group": "C2/c", "property": "relaxed structure and formation energy", "method": {"name": "r²SCAN+rVV10", "program": "dft"}, "notes": ["A learned potential took the relaxation's first steps, and DFT finished it. No distortion of lower symmetry was looked for, except any that an order of spins or orbitals brings, so the crystal may be unstable against one.", "The hull is built from a list of measured and predicted phases of these elements, in the same method. Most of those were relaxed by a learned potential and then loosely by DFT, which in a few left the potential's cell as it was.", "In our tests the cohesive energies of 22 transition metals missed by 0.4 eV per atom on average, and a compound carries its elements' errors in proportion.", "A label such as Cl1 counts that element's sites, in the structure's order.", "The formation energy is relative to bcc Cs, fcc Ag, hcp Zn and Cl₂ molecules.", "Our list of phases has no other structure of this formula, so none was compared.", "r²SCAN+rVV10 puts Cu's and Ag's filled d levels too high, so such a compound's gap is typically 1 to 2 eV too narrow, and can close."], "values": {"formation_energy_eV_per_atom": -1.474, "energy_above_hull_meV_per_atom": 24, "cohesive_energy_eV_per_atom": 2.99, "band_gap_eV": 3.2, "gap_is_direct": false, "least_direct_gap_eV": 3.23, "density_g_per_cm3": 3.59, "volume_Å3_per_atom": 27.05, "magnetic_order": "none", "dimensions_of_bonding": 3, "is_polar": false, "nearest_neighbours_Å": {"Zn–Cl": 2.21, "Ag–Cl": 2.72, "Cs–Cl": 3.4}, "neighbours": {"Cs": "8 Cl (2 at 3.40, 2 at 3.47 and 4 at 3.51 Å)", "Ag": "6 Cl (4 at 2.72 and 2 at 2.85 Å) [AgCl₆ octahedron, angles 75 to 112°]", "Zn": "4 Cl at 2.21 to 2.36 Å [ZnCl₄ tetrahedron, angles 98 to 116°]", "Cl1": "1 Zn at 2.21 Å, 2 Ag at 2.72 and 2.85 Å and 1 Cs at 3.40 Å", "Cl2": "2 Zn at 2.30 and 2.36 Å (125° apart) and 2 Cs at 3.51 Å", "Cl3": "1 Zn at 2.23 Å, 1 Ag at 2.72 Å (Zn–Cl–Ag 135°) and 1 Cs at 3.47 Å"}, "lowest_mixture_of_other_formulas": [{"formula": "CsZn2Cl5", "space_group": "P31m", "share_of_atoms": 0.8, "formation_energy_eV_per_atom": -1.703, "structure_is_from": "our own calculations"}, {"formula": "AgCl", "space_group": "Fm-3m", "share_of_atoms": 0.2, "formation_energy_eV_per_atom": -0.673, "structure_is_from": "the Materials Project"}], "energy_above_that_mixture_meV_per_atom": 24}, "structure": {"cell": {"a": 13.225, "b": 12.185, "c": 6.973, "beta": 105.64}, "sites": [["Cs", "4e", 0, 0.2014, 0.25], ["Ag", "4e", 0, 0.6123, 0.25], ["Zn", "8f", 0.2185, 0.0916, 0.7924], ["Cl", "8f", 0.1097, 0.4352, 0.1307], ["Cl", "8f", 0.1373, 0.0206, 0.0187], ["Cl", "8f", 0.1649, 0.2636, 0.7155]], "relaxed_in": "r²SCAN+rVV10", "before_relaxation": {"source": "a calculated one from the Alexandria database", "space_group": "C2/c", "cell": {"a": 13.632, "b": 12.708, "c": 7.191, "beta": 106.83}, "sites": [["Cs", "4e", 0, 0.1973, 0.25], ["Ag", "4e", 0, 0.6097, 0.25], ["Zn", "8f", 0.2202, 0.0907, 0.8061], ["Cl", "8f", 0.1084, 0.4284, 0.1164], ["Cl", "8f", 0.1443, 0.0203, 0.0316], ["Cl", "8f", 0.1571, 0.2527, 0.7168]]}}, "notes_on_the_results": {"notes": ["Through its 6 Cl, Ag shares edges with 2 Ag, and corners with 6 Zn. Through its 4 Cl, Zn shares corners with 3 Ag and 2 Zn (Zn–Cl–Zn 125°). That count leaves out Cs.", "No moments survive from a start with parallel spins.", "The band gap is indirect, from a point near k = (0.56, 0.17, −0.11) to Γ. At their nearest, the two edges' k-points lie 0.28 Å⁻¹ apart. The least direct gap lies at Γ. Here k is in the reciprocal axes of the conventional cell."], "on_the_method": {"known_error": "On compounds with a large volume per atom in our tests, it missed measured formation enthalpies by 0.06 eV per atom and volumes by 1.7% on average. Its competing phases and elements may have used any of our builds. Put on one zero, their energies agreed within 0.13 meV per atom in nine of ten, but about one magnetic run in fifty ended in another state."}}, "run_times": {"relaxation_and_ground_state": ["The learned potential PET-MAD, first guess at the structure, which DFT may not use (20 atoms): 18 s on 4 vCPUs (Intel Xeon).", "r²SCAN+rVV10 single point, 2 runs (20 atoms): 16 s (75 k-points) and 17 s (24 k-points, spin-polarised) on 16 vCPUs (Intel Xeon).", "r²SCAN+rVV10 relaxation (20 atoms, 24 k-points, 6 steps): 18 s on 16 vCPUs (Intel Xeon).", "r²SCAN+rVV10 single point with band energies, 2 runs (20 atoms, 24 k-points): 12 s (bands at 20 k-points) and 21 s (bands at 35 k-points) on 16 vCPUs (Intel Xeon).", "Together these used 24 vCPU-minutes."]}}